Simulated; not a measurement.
{"formula": "NaLiPdF5", "space_group": "C2/c", "property": "effective masses", "method": {"name": "r²SCAN without spin–orbit coupling or phonons, as the bare bands' conductivity masses, averaged over each edge's carriers at 300 K", "program": "The DFT code and BoltzTraP2 26.3.1"}, "notes": ["A carrier's mass is the harmonic mean over directions.", "The distance to the next band is the least at one k-point, among the states within 0.1 eV of the edge.", "The moments are held in their order, which a real crystal may have lost at 300 K. Another order, even of nearly the same energy, can halve or double a heavy mass.", "Values are capped at 50 mₑ. A heavier mass is only rough, and the interpolation's noise can make it far too light.", "The remaining notes are on the crystal's structure and ground state.", "r²SCAN can choose the wrong magnetic order, or give one to a crystal that really has none."], "caution": "Some of these results are doubtful; see the notes after them.", "values": {"electron_mass_mₑ": "over 50", "electron_masses_by_direction_mₑ": {"at 3° from a": 24, "along b": "over 50", "at 3° from the normal to the ab plane": "over 50"}, "electron_density_of_states_mass_mₑ": 22, "effective_density_of_conduction_states_at_300_K_per_cm3": 2.5e+21, "distance_to_the_next_conduction_band_of_its_spin_eV": 0.0, "hole_mass_mₑ": 2.3, "hole_masses_by_direction_mₑ": {"along [101]": 0.79, "along b": "over 50", "at 10° from [10−1]": "over 50"}, "hole_density_of_states_mass_mₑ": 8.5, "effective_density_of_valence_states_at_300_K_per_cm3": 6.3e+20, "distance_to_the_next_valence_band_of_its_spin_eV": 0.0}, "structure": {"cell": {"a": 6.685, "b": 8.991, "c": 7.776, "beta": 114.07}, "sites": [["Na", "4e", 0, 0.0903, 0.25], ["Li", "4e", 0, 0.4447, 0.25], ["Pd", "4c", 0.25, 0.25, 0], ["F", "4e", 0, 0.8395, 0.25], ["F", "8f", 0.0182, 0.3075, 0.0788], ["F", "8f", 0.2528, 0.0562, 0.1195]], "relaxed_in": "r²SCAN", "starting_structure": "a calculated one from the Alexandria database"}, "ground_state": {"method": "r²SCAN", "program": "dft", "energy_above_hull_meV_per_atom": 28, "magnetic_order": "antiferromagnetic"}, "notes_on_the_results": {"notes": ["Electrons: 23.6 mₑ at 3° from a, 120 along b and 480 at 3° from the normal to the ab plane, with a harmonic mean of 57. Their density-of-states mass, with all bands and valleys, is 21.6 mₑ. At the edge's own wavevector, the next band of its spin lies 0.02 eV higher. Among the states within 0.1 eV of the edge, that vertical distance falls to zero.", "Holes: 0.79 mₑ along [101], 94 along b and 150 at 10° from [10−1], with a harmonic mean of 2.33. Their density-of-states mass, with all bands and valleys, is 8.54 mₑ. At the edge's own wavevector, the next band of its spin lies 0.04 eV lower. Among the states within 0.1 eV of the edge, that vertical distance falls to zero.", "The gap of these bands, 1.07 eV, is well under HSE06's, 2.83, so their edges may be other states than the real ones, or have other shapes.", "The magnetic cell is twice as large as the crystal's primitive cell. That folds the bands, so the next band can be the same one, brought from another wavevector.", "The remaining notes are on the crystal's structure and ground state.", "Without a U, the gap in r²SCAN of a compound with moments on an open d shell can be several times too narrow."], "on_the_method": {"known_error": "We have no test on magnets or on bands as narrow as its electrons', whose masses depend strongly on the functional, and whose real carriers often hop as small polarons."}}, "run_times": {"this_property": ["r²SCAN single point with band energies, 5 runs (32 atoms, 90 k-points, spin-polarised): from 33 s (bands at 50 k-points) to 2.8 min (bands at 320 k-points) on 16 vCPUs, summing to 8.4 min.", "BoltzTraP2, band interpolation and Boltzmann transport (32 atoms, 12 bands, 505 irreducible k-points): 6 s on 4 vCPUs (Intel Xeon).", "Together these used 2.2 vCPU-hours."]}}